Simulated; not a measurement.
{"formula": "AgBiPtTe3", "space_group": "Pnma", "property": "electric field gradients and quadrupole couplings", "method": {"name": "r²SCAN+rVV10", "program": "dft", "known_error": "These runs use's own PAW data, which differ from the ground state's."}, "notes": ["Spin–orbit coupling is left out, which can move the gradients at and beside Bi, Pt and Te. In our tests it moved some heavy elements' by next to nothing, and Bi's in Bi₂Se₃ by over half.", "We haven't compared a gradient at Pt with measurement, so the known error doesn't cover it.", "The remaining notes are on the crystal's structure and ground state.", "r²SCAN+rVV10 puts Cu's and Ag's filled d levels too high, so such a compound's gap is typically 0.6 to 1.1 eV too narrow, and can close."], "caution": "Some of these results are doubtful; see the notes after them.", "values": {"sites": {"Ag": {"Vzz_1e21_V_per_m2": 6.41, "asymmetry": 0.08}, "Bi": {"Vzz_1e21_V_per_m2": 10.7, "asymmetry": 0.74, "Vzz_axis": "at 46° to its shortest bond (to Pt)", "isotope": "209Bi", "quadrupole_coupling_size_MHz": 109, "highest_NQR_line_MHz": 17.3}, "Pt": {"Vzz_1e21_V_per_m2": 17.2, "asymmetry": 0.4}, "Te1": {"Vzz_1e21_V_per_m2": -11.7, "asymmetry": 0.37}, "Te2": {"Vzz_1e21_V_per_m2": 10.4, "asymmetry": 0.26}}}, "structure": {"cell": {"a": 14.6, "b": 8.438, "c": 5.303}, "sites": [["Ag", "4c", 0.2336, 0.25, 0.4868], ["Bi", "4c", 0.4184, 0.25, 0.171], ["Pt", "4a", 0, 0, 0], ["Te", "4c", 0.0601, 0.25, 0.7491], ["Te", "8d", 0.1563, 0.5194, 0.2479]], "relaxed_in": "r²SCAN+rVV10", "starting_structure": "a calculated one from the Open Quantum Materials Database"}, "ground_state": {"method": "r²SCAN+rVV10", "program": "dft", "energy_above_hull_meV_per_atom": 65, "magnetic_order": "none"}, "notes_on_the_results": {"notes": ["The gradients are for atoms at rest. Vzz is the tensor's principal value of largest size. A coupling is the size of eQVzz/h, for the isotope's tabulated quadrupole moment Q (Stone, IAEA, INDC(NDS)-0833, 2021, and for Bi arXiv:2503.19488). A site's number counts its element's sites in the structure's order.", "By Löwdin's projections in the DFT code, Bi's p orbital along the axis of Vzz holds 0.91 electrons, and the two across it 0.97 each on average. These counts move charge from anions to cations, so they compare only between sites with like neighbours, and to about 0.03 electron. In our tests an imbalance of under 0.2 electron followed the gradient poorly.", "The gradient at Pt is what is left of large parts that cancel.", "At Ag, Pt, Te1 and Te2, a coarser mesh of k-points may change the gradient by up to a quarter, or by 0.04 × 10²¹ V/m² where it is small.", "The remaining notes are on the crystal's structure and ground state.", "The crystal's relaxation began in space group P2_12_12_1 with 24 atoms in the primitive cell, and ended within 0.03 Å of the higher symmetry of space group Pnma.", "Spin–orbit coupling takes the ground state's density of states at the Fermi level from 0.18 to 0.22 per eV per atom."]}, "run_times": {"this_property": ["r²SCAN+rVV10 single point with electric field gradients (24 atoms, 288 k-points): 5.4 min on 16 vCPUs (Intel Xeon).", "r²SCAN+rVV10 single point with electric field gradients on a coarser k-mesh as a check (24 atoms, 144 k-points): 3.3 min on 4 vCPUs (Intel Xeon).", "r²SCAN+rVV10 single point (24 atoms, 144 k-points): 1.7 min on 16 vCPUs (AMD EPYC).", "Together these used 2.1 vCPU-hours."]}}